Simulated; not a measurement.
{"formula": "C12H26N2O10", "space_group": "P-1", "property": "refractive index and optical absorption", "method": {"name": "r²SCAN+rVV10 by independent particles, moved to HSE06's gap, without excitons, local fields, phonons or spin–orbit coupling", "program": "dft", "known_error": "In our tests on 54 crystals with direct gaps over 1.2 eV, it missed the refractive index measured below the gap by 3% on average, while Abbe numbers were about a quarter too high, and absorption near the edge was often only half the measured."}, "notes": ["Local fields would lower the index and the absorption most for light polarised perpendicular to its chains.", "The onsets share the error of HSE06's gap. In our tests on 19 crystals other than halides to which it gave over 6 eV, HSE06 missed the measured gap, mostly an edge of absorption, by 0.65 eV on average, and was usually too narrow.", "The remaining notes are on the crystal's structure and ground state.", "The gap in r²SCAN+rVV10 is typically 20 to 30% too narrow, by our tests."], "values": {"refractive_index_at_long_wavelengths": 1.57, "electronic_permittivity": 2.46, "refractive_index_at_589_nm": 1.58, "refractive_index_at_589_nm_by_polarisation": {"at 37° from b": 1.5, "at 59° from b": 1.58, "at 31° from c": 1.66}, "birefringence_at_long_wavelengths": 0.154, "birefringence_at_589_nm": 0.162, "abbe_number": 70, "onset_of_direct_absorption_at_1_per_μm_eV": 6.77, "onset_above_band_gap_eV": 0.27, "onset_of_direct_absorption_at_10_per_μm_eV": 7.49, "direct_absorption_at_589_nm_per_μm": 0, "efficiency_of_an_ideal_solar_cell_0.5_μm_thick_by_direct_absorption_percent": 0.0}, "structure": {"cell": {"a": 5.628, "b": 8.086, "c": 9.056, "alpha": 87.4, "beta": 73.59, "gamma": 83.38}, "sites": [["C", "2i", 0.0851, 0.2578, 0.4169], ["C", "2i", 0.1155, 0.4463, 0.0075], ["C", "2i", 0.1154, 0.9491, 0.0114], ["C", "2i", 0.167, 0.7047, 0.4697], ["C", "2i", 0.2727, 0.3662, 0.858], ["C", "2i", 0.2933, 0.8843, 0.8625], ["H", "2i", 0.0671, 0.8445, 0.0911], ["H", "2i", 0.0765, 0.1671, 0.334], ["H", "2i", 0.066, 0.3479, 0.0942], ["H", "2i", 0.1501, 0.3699, 0.3552], ["H", "2i", 0.1552, 0.6226, 0.3796], ["H", "2i", 0.2175, 0.0232, 0.0659], ["H", "2i", 0.2341, 0.5187, 0.051], ["H", "2i", 0.2203, 0.074, 0.5477], ["H", "2i", 0.2822, 0.2634, 0.5821], ["H", "2i", 0.2918, 0.639, 0.5321], ["H", "2i", 0.3676, 0.827, 0.3004], ["H", "2i", 0.4444, 0.1584, 0.4189], ["H", "2i", 0.5014, 0.7621, 0.9867], ["O", "2i", 0.2171, 0.3998, 0.736], ["O", "2i", 0.2532, 0.8563, 0.4023], ["O", "2i", 0.2636, 0.9235, 0.7359], ["O", "2i", 0.4602, 0.2631, 0.8673], ["O", "2i", 0.4858, 0.7819, 0.8728], ["N", "2i", 0.2711, 0.1849, 0.4965]], "relaxed_in": "r²SCAN+rVV10", "starting_structure": "a measured one from the Crystallography Open Database"}, "ground_state": {"method": "r²SCAN+rVV10", "program": "dft", "energy_above_hull_meV_per_atom": 107, "magnetic_order": "none"}, "notes_on_the_results": {"notes": ["Every transition is moved up by 1.38 eV, which makes the least direct gap 6.50 eV, as in HSE06. That is also its band gap.", "The transition across r²SCAN+rVV10's least direct gap, at Γ, is forbidden or nearly so: its Kane energy 2|p|²/m is under 0.01 eV. The first transition at that point whose mean Kane energy is 1 eV or more lies 1.00 eV higher.", "Some polarisation reaches 1 per μm at 6.75 eV, and at 7.50 eV all of them do, a spread of 0.75 eV. The first polarisation lies at 37° from c and the last at 52° from b, 88° apart. In between, the strongest absorption falls back to 1.5 per μm, at 7.20 eV.", "Up to 14 eV, the mean ε₂, smoothed by 0.1 eV, has peaks of 0.84 at 7.8 eV, 2.4 at 8.3 eV, 1.5 at 9.7 eV and 1.8 at 10.7 eV."]}, "run_times": {"this_property": ["HSE06 single point with band energies (50 atoms, 16 k-points, bands at 5 k-points): 17 s on 16 vCPUs (AMD EPYC).", "r²SCAN+rVV10 single point with independent-particle optics (50 atoms, 45 k-points, 178 bands, k·p interpolation between the k-points): 30 s on 16 vCPUs (AMD EPYC).", "r²SCAN+rVV10 single point with independent-particle optics (50 atoms, 45 k-points, 1 k-point for the optics, 75 empty bands): 19 s on 16 vCPUs (AMD EPYC).", "Together these used 18 vCPU-minutes."]}}